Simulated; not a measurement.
{"material": "PtSi on BeTe(110)", "family": "semiconductors under one contact", "design": {"semiconductor": "BeTe", "face": "(110)", "contact": "PtSi"}, "name": "PtSi on BeTe(110)", "semiconductor": "BeTe", "semiconductor_face": "(110)", "contact": "PtSi", "contact_structure": "MnP type", "contact_space_group": "Pnma", "spin": "none, so any magnetic order is left out", "terminating_element": null, "segregated_element": null, "method": "Periodic cells of alternating semiconductor and contact, each with two interfaces and its own orientation of the contact, which takes the strain. The learned potential PET-MAD chose each cell's endings and arrangement. Our DFT code then relaxed all but the semiconductor's middle in r²SCAN (PAW, 480 eV). A barrier joins r²SCAN's Fermi level to the bulk's HSE06 band edges through the electrostatic potential in that middle, with spin–orbit coupling in the valence edge. It and the interface energy are means of the cell's two interfaces. The interface energy is against the bulk semiconductor and the strained contact, whose strain energy is the learned potential's, at the chemical potentials given, which are in the middle of any range that is left free, and against the pure element for any added atoms. That with no reservoir has each cell at the potentials that favour it least, of those that the two crystals allow. A relaxation has settled once its forces are under 0.12 eV/Å and the next step promises under 0.03 eV, or once they are under 0.35 eV/Å and two steps have gained under 0.03 eV.", "check_against_measurements": {"summary": "The calculated electron barriers were compared with 84 published values, for cleanly laid metals and a few silicides on 16 semiconductors, and their difference between two semiconductors under one contact was 0.42 eV off (root mean square), or 0.38 eV without two partly finished cases. Diamond, SiC, GaN and ZnO were then set aside, as their barriers had been 0.6 to 1.2 eV off in separate checks of changing the contact, and on the other eleven it was 0.30 eV off, against 0.58 eV for predicting none, with barriers that were 0.16 eV too low on average, and nearly 0.4 eV on ZnS, ZnTe and CdTe. The difference between two contacts on one III–V crystal was worse than predicting none, and so was that between two nitrides or other such compounds on Si or Ge. On Ge, counting a later comparison, six of the seven contacts that were calculated under 0.35 eV measure 0.49 to 0.60. The ordered alloys, InAs, GaSb, AlSb, AlP, BP, BAs, BeTe, CdSe, the polar faces of CdS, compound contacts on any of these but Si and Ge, hole barriers, interface energies and the effect of changing the face are unchecked.", "properties": {"electron barrier": {"bar": "missed, with an error in a change of 0.42 eV, against a bar of 0.40 and 1.50 for predicting no change, once two partly finished cases are counted", "least_change_taken_as_resolved": "0.45 eV"}}, "failed": {"a barrier's change between two contacts on one III–V crystal": "an error in a change of 0.22 eV, against a bar of 0.40 and 0.17 for predicting no change", "a barrier's change between two nitrides or other such compounds on Si or Ge": "an error in a change of 0.36 eV, against a bar of 0.40 and 0.26 for predicting no change"}}, "notes": ["every interface is clean and at 0 K; the search lets the outer 3 to 4 Å of each crystal mix, which for a reactive metal can take up most or all of the contact, as that may be only 11 Å thick", "the search is short and can miss the lowest arrangement, and the barriers have no image lowering or band bending", "the k-mesh is shifted to leave out the zone's centre, so states at a band's very edge aren't sampled; a negative barrier means that the Fermi level lies in the band, and its size is rough", "VASP supplied the band edges' small steps from the k-mesh to the true extrema, and the spin–orbit shift"], "electron_barrier_eV": 1.72, "hole_barrier_eV": 0.68, "hse06_band_gap_eV": 2.41, "interface_energy_J_per_m2": 1.09, "interface_energy_with_no_reservoir_J_per_m2": 1.31, "values_are": "means over the cells", "cells_without_a_result": 0, "barrier_standard_error_eV": 0.09, "barrier_standard_error_is": "from the difference between a cell's two interfaces", "chemical_potentials_against_the_elements_eV": {"Be": -0.47, "Te": -0.47, "Pt": -0.69, "Si": -0.69}, "cells": [{"contact_face": "(111)", "contact_strains_percent": [4.5, -2.8], "area_angstrom2": 45.3, "formula": "Be26Pt18Si15Te26", "electron_barrier_eV": 1.79, "hole_barrier_eV": 0.61, "interface_energy_J_per_m2": 0.99, "rough_electron_barriers_at_the_semiconductors_upper_and_lower_faces_from_the_field_in_its_middle_eV": [1.49, 2.1], "k_mesh": [4, 4, 1], "largest_force_eV_per_angstrom": 0.063, "relaxation_settled": true, "thickest_mixed_layer_angstrom": 1.1, "contact_atoms": 33, "contact_atoms_over_3.6_angstrom_from_the_semiconductors": 14, "structure_from_the_learned_potential": {"lattice_angstrom": [[4.002, 5.66, 0.0], [-4.002, 5.66, 0.0], [-2.581, -1.42, 37.39]], "species": ["Pt", "Pt", "Si", "Pt", "Si", "Si", "Pt", "Si", "Pt", "Pt", "Be", "Te", "Te", "Te", "Te", "Be", "Be", "Be", "Be", "Te", "Te", "Te", "Te", "Be", "Be", "Te", "Te", "Be", "Be", "Te", "Te", "Be", "Be", "Te", "Te", "Be", "Be", "Te", "Te", "Be", "Be", "Te", "Te", "Be", "Be", "Te", "Te", "Be", "Be", "Te", "Te", "Be", "Be", "Be", "Be", "Te", "Te", "Te", "Be", "Be", "Te", "Pt", "Pt", "Be", "Pt", "Pt", "Si", "Si", "Si", "Pt", "Pt", "Si", "Pt", "Pt", "Si", "Si", "Si", "Pt", "Pt", "Si", "Pt", "Pt", "Si", "Si", "Si"], "cartesian_positions_angstrom": [[0.598, 9.503, -16.172], [-1.806, 6.239, -15.943], [0.473, 2.544, -14.941], [0.533, 5.223, -14.802], [2.89, 4.87, -14.666], [-0.276, 7.66, -14.553], [2.111, 7.727, -14.426], [-1.726, 4.461, -14.13], [-3.436, 6.108, -13.683], [-1.889, 8.749, -13.228], [2.065, 8.388, -12.129], [-0.008, 4.305, -11.948], [0.108, 9.925, -11.791], [-2.014, 7.134, -10.119], [2.017, 7.082, -10.038], [-0.037, 5.764, -9.964], [0.033, 11.396, -9.855], [-2.005, 8.456, -8.056], [2.01, 8.503, -8.02], [0.009, 4.253, -8.018], [-0.002, 9.889, -7.961], [-2.001, 7.075, -6.004], [2.001, 7.075, -6.004], [-4.002, 5.66, -6.004], [0.0, 5.66, -6.004], [0.0, 9.905, -4.002], [0.0, 4.245, -4.002], [-2.001, 8.49, -4.002], [-2.001, 2.83, -4.002], [-2.001, 7.075, -2.001], [2.001, 7.075, -2.001], [0.0, 0.0, -2.001], [0.0, 5.66, -2.001], [0.0, 9.905, 0.0], [0.0, 4.245, 0.0], [2.001, 2.83, 0.0], [-2.001, 2.83, 0.0], [-2.001, 7.075, 2.001], [2.001, 7.075, 2.001], [-4.002, 5.66, 2.001], [0.0, 5.66, 2.001], [0.0, 9.905, 4.002], [0.0, 4.245, 4.002], [2.001, 2.83, 4.002], [-2.001, 2.83, 4.002], [-2.001, 7.075, 6.004], [2.001, 7.075, 6.004], [-4.002, 5.66, 6.004], [0.0, 5.66, 6.004], [-0.002, 9.87, 8.011], [-0.003, 4.267, 8.015], [2.022, 8.505, 7.967], [-2.03, 8.491, 8.017], [-0.004, 5.779, 9.916], [0.008, 11.245, 10.018], [2.072, 7.088, 9.939], [-2.075, 7.082, 10.04], [0.018, 9.674, 12.03], [2.102, 8.165, 12.158], [-2.045, 8.208, 12.267], [-0.008, 5.13, 12.286], [2.258, 6.267, 13.488], [0.019, 2.814, 13.524], [-1.778, 5.115, 14.537], [-1.601, 7.488, 14.674], [-0.049, 9.908, 14.834], [1.471, 4.304, 14.791], [0.782, 7.435, 14.836], [0.14, 0.978, 15.061], [-1.655, 3.228, 15.98], [-0.092, 5.538, 16.246], [-1.885, 7.464, 17.048], [2.306, 4.271, 17.25], [-0.217, 1.14, 17.52], [0.681, 9.883, 17.337], [1.422, 7.015, 17.406], [-0.015, 3.612, 17.808], [-1.795, 5.615, 18.621], [-0.215, 8.007, 18.89], [1.962, 4.36, 19.654], [2.186, 6.851, 19.969], [-0.329, 3.692, 20.224], [0.558, 0.962, 20.072], [1.301, 9.419, 20.132], [-0.149, 6.168, 20.532]]}, "structure_relaxed_in_r2scan": {"lattice_angstrom": [[4.002, 5.66, 0.0], [-4.002, 5.66, 0.0], [-2.616, -1.319, 37.388]], "species": ["Pt", "Pt", "Si", "Pt", "Si", "Si", "Pt", "Si", "Pt", "Pt", "Be", "Te", "Te", "Te", "Te", "Be", "Be", "Be", "Be", "Te", "Te", "Te", "Te", "Be", "Be", "Te", "Te", "Be", "Be", "Te", "Te", "Be", "Be", "Te", "Te", "Be", "Be", "Te", "Te", "Be", "Be", "Te", "Te", "Be", "Be", "Te", "Te", "Be", "Be", "Te", "Te", "Be", "Be", "Be", "Be", "Te", "Te", "Te", "Be", "Be", "Te", "Pt", "Pt", "Be", "Pt", "Pt", "Si", "Si", "Si", "Pt", "Pt", "Si", "Pt", "Pt", "Si", "Si", "Si", "Pt", "Pt", "Si", "Pt", "Pt", "Si", "Si", "Si"], "cartesian_positions_angstrom": [[0.608, 9.487, -16.17], [-1.777, 6.258, -15.928], [0.46, 2.546, -14.958], [0.528, 5.169, -14.836], [2.886, 4.88, -14.679], [-0.266, 7.643, -14.517], [2.096, 7.714, -14.446], [-1.745, 4.439, -14.138], [-3.454, 6.108, -13.73], [-1.876, 8.79, -13.258], [2.052, 8.386, -12.167], [-0.012, 4.337, -11.967], [0.094, 9.953, -11.791], [-2.015, 7.117, -10.049], [2.011, 7.095, -10.031], [-0.033, 5.774, -9.945], [0.015, 11.403, -9.836], [-2.006, 8.462, -8.027], [2.005, 8.509, -8.019], [0.008, 4.251, -8.018], [-0.011, 9.889, -7.952], [-2.001, 7.075, -6.004], [2.001, 7.075, -6.004], [-4.002, 5.66, -6.004], [0.0, 5.66, -6.004], [0.0, 9.905, -4.002], [0.0, 4.245, -4.002], [-2.001, 8.49, -4.002], [-2.001, 2.83, -4.002], [-2.001, 7.075, -2.001], [2.001, 7.075, -2.001], [0.0, 0.0, -2.001], [0.0, 5.66, -2.001], [0.0, 9.905, 0.0], [0.0, 4.245, 0.0], [2.001, 2.83, 0.0], [-2.001, 2.83, 0.0], [-2.001, 7.075, 2.001], [2.001, 7.075, 2.001], [-4.002, 5.66, 2.001], [0.0, 5.66, 2.001], [0.0, 9.905, 4.002], [0.0, 4.245, 4.002], [2.001, 2.83, 4.002], [-2.001, 2.83, 4.002], [-2.001, 7.075, 6.004], [2.001, 7.075, 6.004], [-4.002, 5.66, 6.004], [0.0, 5.66, 6.004], [0.004, 9.863, 8.007], [-0.001, 4.26, 8.011], [2.025, 8.499, 7.96], [-2.022, 8.486, 8.011], [-0.001, 5.781, 9.903], [0.006, 11.234, 10.011], [2.069, 7.061, 9.904], [-2.075, 7.066, 10.026], [0.03, 9.66, 12.011], [2.134, 8.101, 12.13], [-2.04, 8.215, 12.252], [-0.012, 5.138, 12.311], [2.283, 6.251, 13.496], [0.063, 2.801, 13.527], [-1.806, 5.119, 14.599], [-1.576, 7.439, 14.692], [-0.036, 9.887, 14.838], [1.492, 4.289, 14.788], [0.801, 7.415, 14.834], [0.166, 0.95, 15.047], [-1.674, 3.198, 15.988], [-0.083, 5.514, 16.251], [-1.888, 7.496, 17.06], [2.304, 4.264, 17.256], [-0.209, 1.153, 17.502], [0.679, 9.924, 17.328], [1.425, 6.976, 17.427], [-0.034, 3.618, 17.799], [-1.801, 5.643, 18.612], [-0.196, 8.041, 18.901], [1.974, 4.392, 19.659], [2.185, 6.848, 19.941], [-0.347, 3.752, 20.213], [0.56, 1.036, 20.05], [1.276, 9.47, 20.137], [-0.163, 6.217, 20.52]]}}, {"contact_face": "(010)", "contact_strains_percent": [0.9, 0.8], "area_angstrom2": 68.0, "formula": "Be42Pt35Si32Te43", "electron_barrier_eV": 1.72, "hole_barrier_eV": 0.69, "interface_energy_J_per_m2": 1.14, "rough_electron_barriers_at_the_semiconductors_upper_and_lower_faces_from_the_field_in_its_middle_eV": [1.77, 1.67], "k_mesh": [6, 2, 1], "largest_force_eV_per_angstrom": 0.051, "relaxation_settled": true, "thickest_mixed_layer_angstrom": 0.0, "contact_atoms": 67, "contact_atoms_over_3.6_angstrom_from_the_semiconductors": 52, "structure_from_the_learned_potential": {"lattice_angstrom": [[0.0, 5.66, 0.0], [-12.007, 0.0, 0.0], [-2.06, 0.374, 44.267]], "species": ["Pt", "Pt", "Pt", "Pt", "Si", "Si", "Si", "Si", "Pt", "Pt", "Si", "Pt", "Pt", "Si", "Be", "Be", "Te", "Be", "Te", "Te", "Te", "Te", "Te", "Be", "Be", "Be", "Be", "Be", "Be", "Te", "Te", "Te", "Te", "Te", "Te", "Be", "Be", "Be", "Te", "Te", "Te", "Be", "Be", "Be", "Te", "Te", "Te", "Be", "Be", "Be", "Te", "Te", "Te", "Be", "Be", "Be", "Te", "Te", "Te", "Be", "Be", "Be", "Te", "Te", "Te", "Be", "Be", "Be", "Te", "Te", "Te", "Be", "Be", "Be", "Te", "Te", "Te", "Be", "Be", "Be", "Be", "Be", "Be", "Te", "Te", "Te", "Be", "Te", "Be", "Te", "Te", "Be", "Te", "Te", "Be", "Be", "Te", "Be", "Te", "Si", "Pt", "Si", "Pt", "Pt", "Si", "Si", "Si", "Pt", "Pt", "Si", "Pt", "Pt", "Pt", "Pt", "Si", "Si", "Si", "Si", "Pt", "Pt", "Si", "Si", "Pt", "Pt", "Pt", "Pt", "Si", "Si", "Pt", "Pt", "Si", "Si", "Si", "Si", "Pt", "Pt", "Si", "Si", "Pt", "Pt", "Pt", "Pt", "Si", "Si", "Pt", "Pt", "Si", "Si", "Si", "Si", "Pt", "Pt"], "cartesian_positions_angstrom": [[-5.674, 2.778, -15.865], [-11.716, 2.782, -15.849], [-0.384, 5.571, -15.848], [-6.297, 5.7, -15.765], [-10.131, 0.908, -15.771], [-7.84, 3.842, -15.682], [-1.935, 3.654, -15.617], [-4.0, 0.902, -15.669], [-9.384, 2.653, -14.302], [-2.73, 5.38, -14.164], [-10.925, 4.528, -14.187], [-8.712, 5.556, -14.144], [-3.197, 2.521, -14.078], [-7.052, 1.777, -13.996], [-6.146, 2.766, -12.129], [-2.125, 2.773, -12.083], [-4.122, 4.271, -12.083], [-9.866, 2.839, -11.997], [-0.03, 4.118, -11.886], [-7.99, 4.344, -11.795], [-2.01, 1.392, -10.065], [-5.975, 1.447, -10.028], [-9.998, 1.4, -10.022], [-12.001, 5.682, -9.989], [-4.006, 5.659, -9.998], [-7.973, 5.74, -9.853], [-2.008, 2.813, -8.024], [-10.015, 2.828, -8.014], [-5.985, 2.834, -8.002], [-3.993, 4.246, -8.013], [-0.009, 4.24, -8.008], [-7.998, 4.23, -7.963], [-2.001, 1.415, -6.004], [-10.006, 1.415, -6.004], [-6.004, 1.415, -6.004], [0.0, 0.0, -6.004], [-8.005, 0.0, -6.004], [-4.002, 0.0, -6.004], [0.0, 4.245, -4.002], [-8.005, 4.245, -4.002], [-4.002, 4.245, -4.002], [-10.006, 2.83, -4.002], [-6.004, 2.83, -4.002], [-2.001, 2.83, -4.002], [-10.006, 1.415, -2.001], [-6.004, 1.415, -2.001], [-2.001, 1.415, -2.001], [-8.005, 0.0, -2.001], [-4.002, 0.0, -2.001], [0.0, 0.0, -2.001], [-8.005, 4.245, 0.0], [-4.002, 4.245, 0.0], [0.0, 4.245, 0.0], [-6.004, 2.83, 0.0], [-2.001, 2.83, 0.0], [-10.006, 2.83, 0.0], [-6.004, 1.415, 2.001], [-2.001, 1.415, 2.001], [-10.006, 1.415, 2.001], [-4.002, 0.0, 2.001], [0.0, 0.0, 2.001], [-8.005, 0.0, 2.001], [-4.002, 4.245, 4.002], [0.0, 4.245, 4.002], [-8.005, 4.245, 4.002], [-2.001, 2.83, 4.002], [-10.006, 2.83, 4.002], [-6.004, 2.83, 4.002], [-2.001, 1.415, 6.004], [-10.006, 1.415, 6.004], [-6.004, 1.415, 6.004], [0.0, 0.0, 6.004], [-8.005, 0.0, 6.004], [-4.002, 0.0, 6.004], [-12.007, 4.243, 8.004], [-8.011, 4.242, 8.007], [-4.002, 4.244, 8.015], [-6.008, 2.833, 7.985], [-2.003, 2.833, 7.997], [-10.008, 2.827, 8.008], [-11.999, 5.652, 10.003], [-4.001, 5.667, 10.012], [-8.027, 5.652, 10.013], [-6.011, 1.401, 9.966], [-2.001, 1.416, 10.008], [-10.01, 1.417, 10.027], [-6.014, 2.913, 11.851], [-12.004, 4.199, 11.998], [-2.029, 2.873, 11.974], [-8.015, 4.248, 12.032], [-4.02, 4.277, 12.044], [-9.983, 2.773, 12.082], [-6.056, 1.604, 13.872], [-2.012, 1.373, 13.918], [-11.967, 5.606, 13.958], [-4.162, 5.758, 14.011], [-9.953, 1.259, 14.064], [-7.894, 5.609, 14.088], [-12.012, 4.229, 16.048], [-7.047, 4.857, 16.067], [-5.318, 3.021, 16.182], [-3.129, 1.985, 16.212], [-4.704, 5.781, 16.34], [-10.209, 2.195, 16.583], [-11.991, 1.31, 17.839], [-6.224, 1.344, 17.755], [-3.981, 4.118, 17.848], [-7.72, 3.211, 17.862], [-2.289, 0.341, 17.878], [-10.043, 4.17, 17.896], [-1.722, 3.125, 17.917], [-8.465, 0.344, 17.918], [-4.797, 0.316, 19.501], [-10.715, 0.29, 19.646], [-3.056, 2.077, 19.629], [-9.076, 2.126, 19.623], [-0.999, 4.948, 19.62], [-7.057, 4.909, 19.588], [-5.36, 3.142, 19.701], [-11.415, 3.137, 19.738], [-6.079, 1.273, 21.36], [-0.094, 1.285, 21.407], [-2.41, 0.261, 21.358], [-8.386, 0.257, 21.405], [-1.738, 3.088, 21.486], [-7.708, 3.088, 21.442], [-4.029, 4.126, 21.436], [-10.009, 4.109, 21.456], [-4.728, 0.308, 23.137], [-10.73, 0.311, 23.174], [-3.109, 2.106, 23.22], [-9.09, 2.104, 23.202], [-1.032, 4.939, 23.17], [-7.026, 4.943, 23.198], [-5.396, 3.141, 23.242], [-11.396, 3.144, 23.236], [-6.099, 1.286, 24.949], [-0.108, 1.297, 24.944], [-2.405, 0.251, 24.925], [-8.404, 0.251, 24.975], [-1.721, 3.086, 25.009], [-7.726, 3.087, 24.984], [-4.047, 4.109, 25.014], [-10.029, 4.102, 25.006], [-4.75, 0.314, 26.678], [-10.789, 0.294, 26.67], [-3.13, 2.108, 26.766], [-9.074, 2.046, 26.749], [-1.053, 4.9, 26.732], [-7.026, 4.967, 26.808], [-5.389, 3.151, 26.811], [-11.309, 3.133, 26.835]]}, "structure_relaxed_in_r2scan": {"lattice_angstrom": [[0.0, 5.66, 0.0], [-12.007, 0.0, 0.0], [-2.05, 0.46, 44.208]], "species": ["Pt", "Pt", "Pt", "Pt", "Si", "Si", "Si", "Si", "Pt", "Pt", "Si", "Pt", "Pt", "Si", "Be", "Be", "Te", "Be", "Te", "Te", "Te", "Te", "Te", "Be", "Be", "Be", "Be", "Be", "Be", "Te", "Te", "Te", "Te", "Te", "Te", "Be", "Be", "Be", "Te", "Te", "Te", "Be", "Be", "Be", "Te", "Te", "Te", "Be", "Be", "Be", "Te", "Te", "Te", "Be", "Be", "Be", "Te", "Te", "Te", "Be", "Be", "Be", "Te", "Te", "Te", "Be", "Be", "Be", "Te", "Te", "Te", "Be", "Be", "Be", "Te", "Te", "Te", "Be", "Be", "Be", "Be", "Be", "Be", "Te", "Te", "Te", "Be", "Te", "Be", "Te", "Te", "Be", "Te", "Te", "Be", "Be", "Te", "Be", "Te", "Si", "Pt", "Si", "Pt", "Pt", "Si", "Si", "Si", "Pt", "Pt", "Si", "Pt", "Pt", "Pt", "Pt", "Si", "Si", "Si", "Si", "Pt", "Pt", "Si", "Si", "Pt", "Pt", "Pt", "Pt", "Si", "Si", "Pt", "Pt", "Si", "Si", "Si", "Si", "Pt", "Pt", "Si", "Si", "Pt", "Pt", "Pt", "Pt", "Si", "Si", "Pt", "Pt", "Si", "Si", "Si", "Si", "Pt", "Pt"], "cartesian_positions_angstrom": [[-5.684, 2.696, -15.819], [-11.789, 2.694, -15.78], [-0.337, 5.478, -15.837], [-6.317, 5.601, -15.752], [-10.145, 0.835, -15.741], [-7.865, 3.74, -15.651], [-1.999, 3.506, -15.581], [-4.054, 0.823, -15.596], [-9.412, 2.57, -14.277], [-2.701, 5.304, -14.2], [-10.948, 4.433, -14.143], [-8.757, 5.452, -14.134], [-3.272, 2.439, -14.022], [-7.093, 1.667, -13.959], [-6.145, 2.741, -12.157], [-2.15, 2.736, -12.064], [-4.112, 4.287, -12.098], [-9.877, 2.809, -11.989], [-0.064, 4.114, -11.86], [-7.988, 4.304, -11.773], [-2.022, 1.386, -10.034], [-5.982, 1.465, -10.022], [-9.997, 1.387, -10.004], [-12.008, 5.683, -9.971], [-4.02, 5.667, -10.003], [-7.965, 5.728, -9.867], [-2.012, 2.822, -8.019], [-10.01, 2.83, -8.014], [-5.987, 2.839, -8.001], [-4.0, 4.251, -8.015], [-0.009, 4.237, -8.001], [-7.996, 4.234, -7.959], [-2.001, 1.415, -6.004], [-10.006, 1.415, -6.004], [-6.004, 1.415, -6.004], [0.0, 0.0, -6.004], [-8.005, 0.0, -6.004], [-4.002, 0.0, -6.004], [0.0, 4.245, -4.002], [-8.005, 4.245, -4.002], [-4.002, 4.245, -4.002], [-10.006, 2.83, -4.002], [-6.004, 2.83, -4.002], [-2.001, 2.83, -4.002], [-10.006, 1.415, -2.001], [-6.004, 1.415, -2.001], [-2.001, 1.415, -2.001], [-8.005, 0.0, -2.001], [-4.002, 0.0, -2.001], [0.0, 0.0, -2.001], [-8.005, 4.245, 0.0], [-4.002, 4.245, 0.0], [0.0, 4.245, 0.0], [-6.004, 2.83, 0.0], [-2.001, 2.83, 0.0], [-10.006, 2.83, 0.0], [-6.004, 1.415, 2.001], [-2.001, 1.415, 2.001], [-10.006, 1.415, 2.001], [-4.002, 0.0, 2.001], [0.0, 0.0, 2.001], [-8.005, 0.0, 2.001], [-4.002, 4.245, 4.002], [0.0, 4.245, 4.002], [-8.005, 4.245, 4.002], [-2.001, 2.83, 4.002], [-10.006, 2.83, 4.002], [-6.004, 2.83, 4.002], [-2.001, 1.415, 6.004], [-10.006, 1.415, 6.004], [-6.004, 1.415, 6.004], [0.0, 0.0, 6.004], [-8.005, 0.0, 6.004], [-4.002, 0.0, 6.004], [-12.006, 4.254, 8.007], [-8.008, 4.249, 8.002], [-3.998, 4.251, 8.012], [-6.003, 2.839, 7.984], [-1.998, 2.838, 8.002], [-10.007, 2.836, 8.007], [-11.994, 5.667, 10.014], [-3.994, 5.682, 10.013], [-8.019, 5.67, 10.005], [-6.003, 1.414, 9.956], [-1.996, 1.429, 10.011], [-10.005, 1.429, 10.017], [-6.005, 2.924, 11.844], [-11.998, 4.213, 12.003], [-2.024, 2.884, 11.984], [-7.994, 4.263, 12.001], [-4.016, 4.293, 12.036], [-9.967, 2.793, 12.071], [-6.049, 1.628, 13.842], [-2.009, 1.382, 13.934], [-11.96, 5.613, 13.976], [-4.175, 5.764, 14.026], [-9.919, 1.229, 14.008], [-7.844, 5.619, 14.067], [-12.022, 4.128, 16.025], [-7.022, 4.8, 16.024], [-5.296, 2.963, 16.214], [-3.125, 1.949, 16.237], [-4.703, 5.739, 16.359], [-10.209, 2.158, 16.517], [-11.959, 1.386, 17.898], [-6.257, 1.282, 17.71], [-3.971, 4.094, 17.857], [-7.724, 3.167, 17.874], [-2.243, 0.337, 17.858], [-10.07, 4.078, 17.903], [-1.751, 3.127, 17.977], [-8.493, 0.287, 17.882], [-4.796, 0.302, 19.503], [-10.711, 0.279, 19.664], [-3.088, 2.034, 19.635], [-9.065, 2.084, 19.609], [-1.0, 4.96, 19.626], [-7.072, 4.89, 19.569], [-5.369, 3.14, 19.711], [-11.41, 3.141, 19.755], [-6.062, 1.257, 21.365], [-0.074, 1.264, 21.418], [-2.4, 0.238, 21.405], [-8.369, 0.232, 21.404], [-1.763, 3.061, 21.447], [-7.719, 3.06, 21.435], [-4.032, 4.133, 21.408], [-9.995, 4.117, 21.451], [-4.722, 0.288, 23.186], [-10.734, 0.299, 23.226], [-3.112, 2.076, 23.19], [-9.097, 2.077, 23.182], [-1.055, 4.929, 23.213], [-7.027, 4.924, 23.2], [-5.396, 3.12, 23.168], [-11.406, 3.133, 23.152], [-6.083, 1.267, 24.966], [-0.108, 1.3, 24.965], [-2.42, 0.226, 25.014], [-8.387, 0.212, 24.993], [-1.717, 3.06, 24.924], [-7.733, 3.049, 24.942], [-4.055, 4.099, 24.958], [-10.045, 4.08, 24.966], [-4.785, 0.315, 26.772], [-10.774, 0.277, 26.673], [-3.125, 2.125, 26.721], [-9.068, 2.052, 26.726], [-1.039, 4.838, 26.709], [-7.028, 4.938, 26.796], [-5.386, 3.142, 26.733], [-11.334, 3.104, 26.788]]}}, {"contact_face": "(101)", "contact_strains_percent": [4.4, -2.1], "area_angstrom2": 90.6, "formula": "Be52Pt48Si48Te52", "electron_barrier_eV": 1.78, "hole_barrier_eV": 0.63, "interface_energy_J_per_m2": 1.08, "k_mesh": [4, 2, 1], "largest_force_eV_per_angstrom": 0.065, "relaxation_settled": true, "thickest_mixed_layer_angstrom": 0.0, "contact_atoms": 96, "contact_atoms_over_3.6_angstrom_from_the_semiconductors": 70, "structure_from_the_learned_potential": {"lattice_angstrom": [[8.005, 0.0, 0.0], [0.0, 11.32, 0.0], [1.315, -1.901, 42.754]], "species": ["Pt", "Pt", "Pt", "Pt", "Pt", "Pt", "Si", "Si", "Si", "Si", "Si", "Si", "Si", "Si", "Si", "Si", "Si", "Pt", "Pt", "Pt", "Pt", "Si", "Pt", "Pt", "Be", "Be", "Be", "Be", "Te", "Te", "Te", "Te", "Te", "Te", "Te", "Te", "Be", "Be", "Be", "Be", "Be", "Be", "Be", "Be", "Te", "Te", "Te", "Te", "Te", "Te", "Te", "Te", "Be", "Be", "Be", "Be", "Te", "Te", "Te", "Te", "Be", "Be", "Be", "Be", "Te", "Te", "Te", "Te", "Be", "Be", "Be", "Be", "Te", "Te", "Te", "Te", "Be", "Be", "Be", "Be", "Te", "Te", "Te", "Te", "Be", "Be", "Be", "Be", "Te", "Te", "Te", "Te", "Be", "Be", "Be", "Be", "Te", "Te", "Te", "Te", "Be", "Be", "Be", "Be", "Te", "Te", "Te", "Te", "Be", "Be", "Be", "Be", "Be", "Be", "Be", "Be", "Te", "Te", "Te", "Te", "Te", "Te", "Te", "Te", "Be", "Be", "Be", "Be", "Pt", "Pt", "Si", "Pt", "Pt", "Pt", "Pt", "Si", "Si", "Si", "Si", "Si", "Si", "Si", "Si", "Si", "Si", "Pt", "Si", "Pt", "Pt", "Pt", "Pt", "Pt", "Pt", "Pt", "Pt", "Pt", "Pt", "Pt", "Si", "Si", "Si", "Si", "Si", "Si", "Si", "Si", "Si", "Si", "Si", "Si", "Pt", "Pt", "Pt", "Pt", "Pt", "Pt", "Pt", "Pt", "Pt", "Pt", "Pt", "Pt", "Si", "Si", "Si", "Si", "Si", "Si", "Si", "Si", "Si", "Si", "Si", "Si", "Pt", "Pt", "Pt", "Pt", "Pt", "Pt"], "cartesian_positions_angstrom": [[4.335, 7.449, -16.645], [0.388, 5.234, -16.606], [0.339, 1.449, -16.62], [0.371, 9.049, -16.613], [4.399, 11.22, -16.586], [4.334, 3.773, -16.405], [1.917, 7.222, -16.434], [1.948, 11.043, -16.404], [1.878, 3.39, -16.334], [6.616, 7.313, -15.673], [6.68, 11.052, -15.64], [6.63, 3.646, -15.524], [4.561, 9.142, -14.873], [4.552, 1.664, -14.833], [4.575, 5.526, -14.571], [1.392, 9.186, -14.342], [1.454, 5.387, -14.278], [2.912, 11.051, -14.23], [2.896, 7.308, -14.191], [6.902, 9.122, -14.177], [6.848, 1.696, -14.195], [1.222, 1.466, -14.187], [7.034, 5.575, -14.154], [2.762, 3.28, -14.134], [6.199, 2.57, -12.16], [5.948, 8.682, -12.067], [2.277, 8.218, -12.076], [1.953, 3.07, -12.003], [4.233, 4.086, -11.966], [3.923, 10.041, -11.839], [7.886, 4.346, -11.83], [0.151, 9.669, -11.806], [5.916, 7.121, -10.091], [1.97, 1.497, -10.075], [2.035, 6.973, -10.001], [6.039, 1.37, -10.01], [4.012, 5.604, -9.978], [0.031, 11.363, -9.953], [7.928, 5.764, -9.908], [3.968, 11.422, -9.896], [5.98, 8.493, -8.03], [2.025, 8.46, -8.02], [1.986, 2.846, -8.01], [6.028, 2.81, -8.01], [0.021, 9.878, -8.016], [4.024, 4.209, -7.997], [7.99, 4.265, -7.984], [3.988, 9.92, -7.982], [6.004, 7.075, -6.004], [6.004, 1.415, -6.004], [2.001, 7.075, -6.004], [2.001, 1.415, -6.004], [0.0, 0.0, -6.004], [0.0, 5.66, -6.004], [4.002, 0.0, -6.004], [4.002, 5.66, -6.004], [0.0, 9.905, -4.002], [0.0, 4.245, -4.002], [4.002, 9.905, -4.002], [4.002, 4.245, -4.002], [2.001, 2.83, -4.002], [2.001, 8.49, -4.002], [6.004, 2.83, -4.002], [6.004, 8.49, -4.002], [2.001, 1.415, -2.001], [2.001, 7.075, -2.001], [6.004, 1.415, -2.001], [6.004, 7.075, -2.001], [4.002, 5.66, -2.001], [4.002, 0.0, -2.001], [0.0, 5.66, -2.001], [0.0, 0.0, -2.001], [4.002, 4.245, 0.0], [4.002, 9.905, 0.0], [0.0, 4.245, 0.0], [0.0, 9.905, 0.0], [6.004, 8.49, 0.0], [6.004, 2.83, 0.0], [2.001, 8.49, 0.0], [2.001, 2.83, 0.0], [6.004, 7.075, 2.001], [6.004, 1.415, 2.001], [2.001, 7.075, 2.001], [2.001, 1.415, 2.001], [0.0, 0.0, 2.001], [0.0, 5.66, 2.001], [4.002, 0.0, 2.001], [4.002, 5.66, 2.001], [0.0, 9.905, 4.002], [0.0, 4.245, 4.002], [4.002, 9.905, 4.002], [4.002, 4.245, 4.002], [2.001, 2.83, 4.002], [2.001, 8.49, 4.002], [6.004, 2.83, 4.002], [6.004, 8.49, 4.002], [2.001, 1.415, 6.004], [2.001, 7.075, 6.004], [6.004, 1.415, 6.004], [6.004, 7.075, 6.004], [4.002, 5.66, 6.004], [4.002, 0.0, 6.004], [0.0, 5.66, 6.004], [0.0, 0.0, 6.004], [4.016, 9.915, 7.978], [0.016, 4.262, 7.982], [3.981, 4.208, 7.995], [7.985, 9.874, 8.014], [1.976, 2.808, 8.01], [6.017, 2.844, 8.01], [5.979, 8.457, 8.021], [2.022, 8.489, 8.031], [4.035, 11.416, 9.892], [0.077, 5.757, 9.909], [7.972, 11.358, 9.949], [3.992, 5.602, 9.979], [1.964, 1.365, 10.008], [5.973, 6.971, 10.003], [6.033, 1.493, 10.072], [2.087, 7.117, 10.091], [7.856, 9.672, 11.81], [0.124, 4.339, 11.833], [4.082, 10.043, 11.84], [3.774, 4.083, 11.967], [6.05, 3.07, 11.998], [5.719, 8.212, 12.078], [2.053, 8.688, 12.065], [1.806, 2.563, 12.156], [5.239, 3.272, 14.135], [0.968, 5.564, 14.162], [6.778, 1.462, 14.2], [1.154, 1.693, 14.192], [1.098, 9.119, 14.18], [5.11, 7.3, 14.19], [5.092, 11.042, 14.231], [6.546, 5.377, 14.29], [6.612, 9.175, 14.345], [3.429, 5.519, 14.564], [3.447, 1.661, 14.831], [3.442, 9.13, 14.864], [1.374, 3.634, 15.53], [1.331, 11.047, 15.635], [1.395, 7.308, 15.672], [6.125, 3.376, 16.337], [6.059, 11.032, 16.402], [3.669, 3.775, 16.405], [6.09, 7.21, 16.435], [3.605, 11.223, 16.583], [7.635, 9.035, 16.62], [7.668, 1.436, 16.627], [7.616, 5.217, 16.612], [3.672, 7.454, 16.651], [1.295, 7.112, 18.102], [1.308, 10.877, 18.126], [1.347, 3.353, 18.018], [5.301, 9.382, 18.174], [5.272, 1.831, 18.122], [5.289, 5.577, 18.173], [2.896, 9.108, 18.284], [2.88, 1.558, 18.257], [2.892, 5.326, 18.217], [7.619, 9.313, 19.039], [7.627, 1.782, 19.019], [7.618, 5.521, 19.021], [5.553, 7.382, 19.719], [5.556, 11.18, 19.724], [5.554, 3.594, 19.724], [2.283, 7.178, 20.39], [2.283, 10.972, 20.401], [2.28, 3.4, 20.343], [7.888, 7.534, 20.581], [7.879, 11.322, 20.586], [7.903, 3.744, 20.57], [3.832, 8.97, 20.622], [3.84, 1.44, 20.61], [3.823, 5.189, 20.606], [5.486, 7.078, 22.137], [5.481, 10.874, 22.152], [5.494, 3.316, 22.149], [1.433, 9.435, 22.179], [1.423, 1.857, 22.175], [1.429, 5.631, 22.167], [7.032, 9.082, 22.353], [7.041, 1.527, 22.416], [7.038, 5.288, 22.361], [3.763, 9.291, 23.041], [3.765, 1.713, 23.036], [3.767, 5.483, 23.025], [1.694, 7.407, 23.716], [1.691, 11.217, 23.74], [1.704, 3.627, 23.733], [6.422, 7.212, 24.472], [6.442, 10.987, 24.499], [6.429, 3.435, 24.534], [4.014, 7.483, 24.58], [4.045, 11.263, 24.633], [4.029, 3.685, 24.586], [0.005, 8.98, 24.628], [-0.03, 1.463, 24.74], [0.024, 5.22, 24.655]]}, "structure_relaxed_in_r2scan": {"lattice_angstrom": [[8.005, 0.0, 0.0], [0.0, 11.32, 0.0], [1.387, -1.907, 42.721]], "species": ["Pt", "Pt", "Pt", "Pt", "Pt", "Pt", "Si", "Si", "Si", "Si", "Si", "Si", "Si", "Si", "Si", "Si", "Si", "Pt", "Pt", "Pt", "Pt", "Si", "Pt", "Pt", "Be", "Be", "Be", "Be", "Te", "Te", "Te", "Te", "Te", "Te", "Te", "Te", "Be", "Be", "Be", "Be", "Be", "Be", "Be", "Be", "Te", "Te", "Te", "Te", "Te", "Te", "Te", "Te", "Be", "Be", "Be", "Be", "Te", "Te", "Te", "Te", "Be", "Be", "Be", "Be", "Te", "Te", "Te", "Te", "Be", "Be", "Be", "Be", "Te", "Te", "Te", "Te", "Be", "Be", "Be", "Be", "Te", "Te", "Te", "Te", "Be", "Be", "Be", "Be", "Te", "Te", "Te", "Te", "Be", "Be", "Be", "Be", "Te", "Te", "Te", "Te", "Be", "Be", "Be", "Be", "Te", "Te", "Te", "Te", "Be", "Be", "Be", "Be", "Be", "Be", "Be", "Be", "Te", "Te", "Te", "Te", "Te", "Te", "Te", "Te", "Be", "Be", "Be", "Be", "Pt", "Pt", "Si", "Pt", "Pt", "Pt", "Pt", "Si", "Si", "Si", "Si", "Si", "Si", "Si", "Si", "Si", "Si", "Pt", "Si", "Pt", "Pt", "Pt", "Pt", "Pt", "Pt", "Pt", "Pt", "Pt", "Pt", "Pt", "Si", "Si", "Si", "Si", "Si", "Si", "Si", "Si", "Si", "Si", "Si", "Si", "Pt", "Pt", "Pt", "Pt", "Pt", "Pt", "Pt", "Pt", "Pt", "Pt", "Pt", "Pt", "Si", "Si", "Si", "Si", "Si", "Si", "Si", "Si", "Si", "Si", "Si", "Si", "Pt", "Pt", "Pt", "Pt", "Pt", "Pt"], "cartesian_positions_angstrom": [[4.349, 7.418, -16.633], [0.436, 5.274, -16.621], [0.352, 1.479, -16.613], [0.428, 9.068, -16.618], [4.374, 11.164, -16.572], [4.334, 3.759, -16.406], [1.951, 7.229, -16.387], [1.94, 11.048, -16.362], [1.89, 3.381, -16.304], [6.633, 7.298, -15.654], [6.659, 11.079, -15.625], [6.645, 3.572, -15.562], [4.59, 9.107, -14.806], [4.594, 1.672, -14.825], [4.61, 5.502, -14.433], [1.434, 9.21, -14.278], [1.496, 5.361, -14.262], [2.918, 11.1, -14.206], [2.921, 7.302, -14.161], [6.947, 9.151, -14.224], [6.878, 1.684, -14.182], [1.228, 1.462, -14.061], [7.071, 5.488, -14.217], [2.783, 3.263, -14.114], [6.21, 2.554, -12.155], [5.879, 8.692, -12.149], [2.284, 8.202, -12.062], [1.904, 3.065, -11.995], [4.217, 4.032, -11.921], [3.908, 10.066, -11.835], [7.876, 4.371, -11.823], [0.124, 9.598, -11.8], [5.896, 7.13, -10.1], [1.96, 1.495, -10.054], [2.036, 6.981, -9.972], [6.053, 1.37, -9.999], [4.01, 5.609, -9.965], [0.034, 11.346, -9.972], [7.916, 5.788, -9.914], [3.972, 11.438, -9.9], [5.97, 8.492, -8.045], [2.024, 8.472, -8.015], [1.972, 2.851, -8.01], [6.028, 2.814, -8.01], [0.011, 9.874, -8.018], [4.016, 4.203, -7.991], [7.981, 4.274, -7.986], [3.986, 9.929, -7.984], [6.004, 7.075, -6.004], [6.004, 1.415, -6.004], [2.001, 7.075, -6.004], [2.001, 1.415, -6.004], [0.0, 0.0, -6.004], [0.0, 5.66, -6.004], [4.002, 0.0, -6.004], [4.002, 5.66, -6.004], [0.0, 9.905, -4.002], [0.0, 4.245, -4.002], [4.002, 9.905, -4.002], [4.002, 4.245, -4.002], [2.001, 2.83, -4.002], [2.001, 8.49, -4.002], [6.004, 2.83, -4.002], [6.004, 8.49, -4.002], [2.001, 1.415, -2.001], [2.001, 7.075, -2.001], [6.004, 1.415, -2.001], [6.004, 7.075, -2.001], [4.002, 5.66, -2.001], [4.002, 0.0, -2.001], [0.0, 5.66, -2.001], [0.0, 0.0, -2.001], [4.002, 4.245, 0.0], [4.002, 9.905, 0.0], [0.0, 4.245, 0.0], [0.0, 9.905, 0.0], [6.004, 8.49, 0.0], [6.004, 2.83, 0.0], [2.001, 8.49, 0.0], [2.001, 2.83, 0.0], [6.004, 7.075, 2.001], [6.004, 1.415, 2.001], [2.001, 7.075, 2.001], [2.001, 1.415, 2.001], [0.0, 0.0, 2.001], [0.0, 5.66, 2.001], [4.002, 0.0, 2.001], [4.002, 5.66, 2.001], [0.0, 9.905, 4.002], [0.0, 4.245, 4.002], [4.002, 9.905, 4.002], [4.002, 4.245, 4.002], [2.001, 2.83, 4.002], [2.001, 8.49, 4.002], [6.004, 2.83, 4.002], [6.004, 8.49, 4.002], [2.001, 1.415, 6.004], [2.001, 7.075, 6.004], [6.004, 1.415, 6.004], [6.004, 7.075, 6.004], [4.002, 5.66, 6.004], [4.002, 0.0, 6.004], [0.0, 5.66, 6.004], [0.0, 0.0, 6.004], [4.012, 9.926, 7.983], [0.017, 4.271, 7.988], [3.981, 4.203, 7.994], [7.986, 9.872, 8.02], [1.971, 2.81, 8.014], [6.024, 2.848, 8.013], [5.974, 8.467, 8.019], [2.027, 8.489, 8.047], [4.021, 11.429, 9.904], [0.076, 5.78, 9.92], [7.96, 11.343, 9.974], [3.981, 5.604, 9.972], [1.942, 1.365, 10.005], [5.958, 6.976, 9.979], [6.031, 1.489, 10.057], [2.093, 7.126, 10.102], [7.862, 9.594, 11.808], [0.11, 4.364, 11.832], [4.078, 10.057, 11.842], [3.77, 4.034, 11.93], [6.078, 3.06, 11.997], [5.71, 8.2, 12.069], [2.104, 8.685, 12.157], [1.78, 2.549, 12.163], [5.2, 3.243, 14.118], [0.907, 5.475, 14.233], [6.757, 1.451, 14.067], [1.104, 1.67, 14.186], [1.032, 9.138, 14.234], [5.061, 7.289, 14.174], [5.066, 11.095, 14.212], [6.482, 5.344, 14.267], [6.544, 9.201, 14.284], [3.366, 5.492, 14.502], [3.386, 1.653, 14.828], [3.389, 9.099, 14.815], [1.328, 3.554, 15.573], [1.323, 11.067, 15.632], [1.338, 7.286, 15.668], [6.083, 3.355, 16.314], [6.041, 11.039, 16.369], [3.645, 3.728, 16.42], [6.027, 7.208, 16.402], [3.606, 11.146, 16.58], [7.545, 9.049, 16.623], [7.633, 1.467, 16.62], [7.537, 5.243, 16.631], [3.627, 7.415, 16.642], [1.256, 7.154, 18.111], [1.291, 10.921, 18.112], [1.33, 3.375, 18.041], [5.273, 9.367, 18.213], [5.262, 1.801, 18.146], [5.258, 5.589, 18.19], [2.869, 9.12, 18.248], [2.884, 1.569, 18.217], [2.865, 5.348, 18.187], [7.621, 9.305, 19.012], [7.621, 1.769, 18.996], [7.598, 5.522, 19.01], [5.55, 7.396, 19.721], [5.561, 11.185, 19.724], [5.548, 3.605, 19.707], [2.289, 7.189, 20.376], [2.287, 10.98, 20.388], [2.291, 3.413, 20.351], [7.9, 7.524, 20.575], [7.895, 11.307, 20.572], [7.915, 3.732, 20.548], [3.832, 8.996, 20.615], [3.848, 1.452, 20.61], [3.833, 5.213, 20.596], [5.533, 7.097, 22.116], [5.517, 10.892, 22.136], [5.532, 3.334, 22.124], [1.466, 9.426, 22.176], [1.459, 1.854, 22.18], [1.465, 5.622, 22.151], [7.072, 9.089, 22.349], [7.079, 1.541, 22.384], [7.081, 5.292, 22.35], [3.807, 9.295, 23.021], [3.818, 1.723, 23.026], [3.817, 5.497, 23.0], [1.748, 7.404, 23.714], [1.744, 11.215, 23.74], [1.775, 3.641, 23.719], [6.492, 7.222, 24.488], [6.489, 10.995, 24.518], [6.503, 3.462, 24.539], [4.092, 7.469, 24.52], [4.108, 11.241, 24.587], [4.111, 3.69, 24.545], [0.07, 9.019, 24.617], [0.032, 1.486, 24.694], [0.105, 5.267, 24.624]]}}, {"contact_face": "(010)", "contact_strains_percent": [6.9, -4.8], "area_angstrom2": 68.0, "formula": "Be41Pt32Si30Te42", "electron_barrier_eV": 1.61, "hole_barrier_eV": 0.8, "interface_energy_J_per_m2": 1.14, "rough_electron_barriers_at_the_semiconductors_upper_and_lower_faces_from_the_field_in_its_middle_eV": [1.79, 1.43], "k_mesh": [6, 2, 1], "largest_force_eV_per_angstrom": 0.055, "relaxation_settled": true, "thickest_mixed_layer_angstrom": 0.0, "contact_atoms": 62, "contact_atoms_over_3.6_angstrom_from_the_semiconductors": 48, "structure_from_the_learned_potential": {"lattice_angstrom": [[0.0, 5.66, 0.0], [-12.007, 0.0, 0.0], [-1.771, 0.186, 42.435]], "species": ["Pt", "Pt", "Si", "Pt", "Si", "Si", "Si", "Pt", "Si", "Pt", "Pt", "Pt", "Si", "Si", "Pt", "Be", "Be", "Te", "Be", "Te", "Te", "Te", "Te", "Te", "Be", "Be", "Be", "Be", "Be", "Be", "Te", "Te", "Te", "Te", "Te", "Te", "Be", "Be", "Be", "Te", "Te", "Te", "Be", "Be", "Be", "Te", "Te", "Te", "Be", "Be", "Be", "Te", "Te", "Te", "Be", "Be", "Be", "Te", "Te", "Te", "Be", "Be", "Be", "Te", "Te", "Te", "Be", "Be", "Be", "Te", "Te", "Te", "Be", "Be", "Be", "Te", "Te", "Te", "Be", "Be", "Be", "Be", "Be", "Te", "Te", "Be", "Te", "Be", "Te", "Be", "Be", "Te", "Te", "Te", "Be", "Te", "Te", "Be", "Si", "Pt", "Pt", "Si", "Pt", "Pt", "Si", "Si", "Pt", "Si", "Pt", "Pt", "Si", "Si", "Pt", "Si", "Si", "Si", "Si", "Pt", "Pt", "Pt", "Pt", "Si", "Si", "Si", "Si", "Pt", "Pt", "Pt", "Pt", "Si", "Si", "Si", "Si", "Pt", "Pt", "Pt", "Pt", "Si", "Si", "Si", "Si", "Pt", "Pt", "Pt", "Pt"], "cartesian_positions_angstrom": [[-7.638, 4.384, -15.859], [-4.731, 5.052, -15.925], [-9.489, 2.819, -15.84], [-10.674, 4.952, -15.776], [-0.547, 0.861, -15.538], [-3.783, 2.834, -15.826], [-6.691, 0.915, -15.677], [-1.916, 4.488, -15.485], [-11.997, 3.554, -14.224], [-10.604, 1.573, -14.182], [-2.063, 2.123, -14.135], [-5.034, 1.684, -14.176], [-8.724, 5.66, -14.11], [-3.271, 5.748, -13.952], [-7.755, 2.141, -13.931], [-6.001, 2.757, -12.34], [-10.061, 2.642, -12.172], [-8.106, 4.202, -12.017], [-1.972, 2.738, -11.953], [-3.952, 4.229, -11.918], [-11.988, 4.177, -11.735], [-6.005, 1.445, -10.117], [-9.959, 1.396, -10.032], [-2.025, 1.384, -9.954], [-7.98, 5.672, -9.96], [-4.027, 5.673, -9.951], [-11.985, 5.752, -9.893], [-6.005, 2.801, -8.028], [-9.986, 2.821, -8.012], [-2.012, 2.836, -7.985], [-7.986, 4.235, -8.011], [-4.022, 4.235, -7.993], [-11.996, 4.231, -7.991], [-2.001, 1.415, -6.004], [-10.006, 1.415, -6.004], [-6.004, 1.415, -6.004], [0.0, 0.0, -6.004], [-8.005, 0.0, -6.004], [-4.002, 0.0, -6.004], [0.0, 4.245, -4.002], [-8.005, 4.245, -4.002], [-4.002, 4.245, -4.002], [-10.006, 2.83, -4.002], [-6.004, 2.83, -4.002], [-2.001, 2.83, -4.002], [-10.006, 1.415, -2.001], [-6.004, 1.415, -2.001], [-2.001, 1.415, -2.001], [-8.005, 0.0, -2.001], [-4.002, 0.0, -2.001], [0.0, 0.0, -2.001], [-8.005, 4.245, 0.0], [-4.002, 4.245, 0.0], [0.0, 4.245, 0.0], [-6.004, 2.83, 0.0], [-2.001, 2.83, 0.0], [-10.006, 2.83, 0.0], [-6.004, 1.415, 2.001], [-2.001, 1.415, 2.001], [-10.006, 1.415, 2.001], [-4.002, 0.0, 2.001], [0.0, 0.0, 2.001], [-8.005, 0.0, 2.001], [-4.002, 4.245, 4.002], [0.0, 4.245, 4.002], [-8.005, 4.245, 4.002], [-2.001, 2.83, 4.002], [-10.006, 2.83, 4.002], [-6.004, 2.83, 4.002], [-2.001, 1.415, 6.004], [-10.006, 1.415, 6.004], [-6.004, 1.415, 6.004], [0.0, 0.0, 6.004], [-8.005, 0.0, 6.004], [-4.002, 0.0, 6.004], [-12.005, 4.245, 8.0], [-8.002, 4.242, 8.008], [-4.009, 4.253, 8.019], [-2.007, 2.844, 7.988], [-9.996, 2.828, 8.001], [-6.013, 2.827, 8.007], [-11.991, 5.681, 9.984], [-4.024, 5.69, 10.018], [-2.007, 1.431, 9.991], [-9.982, 1.399, 9.989], [-8.01, 5.593, 10.065], [-6.031, 1.412, 10.014], [-2.024, 2.988, 11.885], [-11.957, 4.236, 11.962], [-6.076, 2.907, 11.931], [-9.92, 2.831, 11.952], [-4.056, 4.286, 12.04], [-8.019, 4.304, 12.141], [-2.002, 1.422, 13.736], [-0.027, 5.656, 13.921], [-5.884, 1.528, 14.047], [-10.027, 1.403, 14.023], [-3.964, 5.632, 14.133], [-10.808, 3.104, 15.81], [-6.206, 5.178, 15.847], [-9.059, 4.792, 15.976], [-5.271, 3.041, 16.02], [-0.085, 5.065, 16.142], [-3.349, 4.608, 16.181], [-2.058, 1.004, 16.274], [-7.385, 3.989, 17.484], [-0.041, 1.819, 17.435], [-10.245, 0.171, 17.696], [-9.267, 2.442, 17.714], [-3.508, 2.31, 17.75], [-1.532, 3.772, 17.603], [-4.647, 0.142, 17.763], [-6.454, 1.78, 17.764], [-11.36, 3.057, 19.373], [-5.423, 3.035, 19.515], [-2.477, 1.105, 19.59], [-8.382, 1.142, 19.508], [-9.508, 4.588, 19.627], [-3.537, 4.519, 19.592], [-0.556, 5.232, 19.258], [-6.559, 5.192, 19.399], [-10.549, 0.202, 21.327], [-4.425, 0.162, 21.414], [-1.473, 3.956, 21.124], [-7.495, 3.895, 21.222], [-0.404, 1.731, 21.073], [-6.332, 1.703, 21.224], [-3.344, 2.403, 21.49], [-9.404, 2.372, 21.33], [-11.523, 2.986, 22.978], [-5.402, 3.036, 23.011], [-2.46, 1.128, 23.298], [-8.453, 1.06, 23.092], [-9.621, 4.52, 23.114], [-3.527, 4.552, 23.316], [-0.589, 5.242, 22.937], [-6.547, 5.208, 22.975], [-10.521, 0.178, 24.853], [-4.531, 0.228, 25.015], [-1.453, 3.94, 24.833], [-7.541, 3.948, 24.79], [-0.392, 1.698, 24.822], [-6.411, 1.756, 24.715], [-3.362, 2.406, 25.198], [-9.38, 2.346, 24.922]]}, "structure_relaxed_in_r2scan": {"lattice_angstrom": [[0.0, 5.66, 0.0], [-12.007, 0.0, 0.0], [-1.702, 0.219, 42.406]], "species": ["Pt", "Pt", "Si", "Pt", "Si", "Si", "Si", "Pt", "Si", "Pt", "Pt", "Pt", "Si", "Si", "Pt", "Be", "Be", "Te", "Be", "Te", "Te", "Te", "Te", "Te", "Be", "Be", "Be", "Be", "Be", "Be", "Te", "Te", "Te", "Te", "Te", "Te", "Be", "Be", "Be", "Te", "Te", "Te", "Be", "Be", "Be", "Te", "Te", "Te", "Be", "Be", "Be", "Te", "Te", "Te", "Be", "Be", "Be", "Te", "Te", "Te", "Be", "Be", "Be", "Te", "Te", "Te", "Be", "Be", "Be", "Te", "Te", "Te", "Be", "Be", "Be", "Te", "Te", "Te", "Be", "Be", "Be", "Be", "Be", "Te", "Te", "Be", "Te", "Be", "Te", "Be", "Be", "Te", "Te", "Te", "Be", "Te", "Te", "Be", "Si", "Pt", "Pt", "Si", "Pt", "Pt", "Si", "Si", "Pt", "Si", "Pt", "Pt", "Si", "Si", "Pt", "Si", "Si", "Si", "Si", "Pt", "Pt", "Pt", "Pt", "Si", "Si", "Si", "Si", "Pt", "Pt", "Pt", "Pt", "Si", "Si", "Si", "Si", "Pt", "Pt", "Pt", "Pt", "Si", "Si", "Si", "Si", "Pt", "Pt", "Pt", "Pt"], "cartesian_positions_angstrom": [[-7.704, 4.373, -15.817], [-4.798, 4.999, -15.91], [-9.545, 2.781, -15.921], [-10.678, 4.94, -15.81], [-0.589, 0.788, -15.508], [-3.809, 2.798, -15.839], [-6.707, 0.856, -15.575], [-1.948, 4.43, -15.483], [-12.032, 3.564, -14.252], [-10.625, 1.592, -14.216], [-2.091, 2.074, -14.106], [-5.026, 1.646, -14.178], [-8.764, 5.686, -14.101], [-3.275, 5.693, -13.975], [-7.759, 2.132, -13.83], [-5.917, 2.783, -12.39], [-10.055, 2.661, -12.194], [-8.118, 4.243, -12.054], [-1.972, 2.72, -11.946], [-3.93, 4.271, -11.892], [-11.993, 4.16, -11.738], [-5.989, 1.471, -10.117], [-9.959, 1.396, -10.046], [-2.006, 1.386, -9.938], [-7.962, 5.698, -9.95], [-4.014, 5.7, -9.934], [-11.979, 5.736, -9.893], [-5.994, 2.807, -8.033], [-9.982, 2.825, -8.024], [-2.003, 2.843, -7.986], [-7.98, 4.238, -8.012], [-4.015, 4.24, -7.984], [-11.989, 4.234, -7.978], [-2.001, 1.415, -6.004], [-10.006, 1.415, -6.004], [-6.004, 1.415, -6.004], [0.0, 0.0, -6.004], [-8.005, 0.0, -6.004], [-4.002, 0.0, -6.004], [0.0, 4.245, -4.002], [-8.005, 4.245, -4.002], [-4.002, 4.245, -4.002], [-10.006, 2.83, -4.002], [-6.004, 2.83, -4.002], [-2.001, 2.83, -4.002], [-10.006, 1.415, -2.001], [-6.004, 1.415, -2.001], [-2.001, 1.415, -2.001], [-8.005, 0.0, -2.001], [-4.002, 0.0, -2.001], [0.0, 0.0, -2.001], [-8.005, 4.245, 0.0], [-4.002, 4.245, 0.0], [0.0, 4.245, 0.0], [-6.004, 2.83, 0.0], [-2.001, 2.83, 0.0], [-10.006, 2.83, 0.0], [-6.004, 1.415, 2.001], [-2.001, 1.415, 2.001], [-10.006, 1.415, 2.001], [-4.002, 0.0, 2.001], [0.0, 0.0, 2.001], [-8.005, 0.0, 2.001], [-4.002, 4.245, 4.002], [0.0, 4.245, 4.002], [-8.005, 4.245, 4.002], [-2.001, 2.83, 4.002], [-10.006, 2.83, 4.002], [-6.004, 2.83, 4.002], [-2.001, 1.415, 6.004], [-10.006, 1.415, 6.004], [-6.004, 1.415, 6.004], [0.0, 0.0, 6.004], [-8.005, 0.0, 6.004], [-4.002, 0.0, 6.004], [-12.01, 4.249, 7.999], [-8.007, 4.245, 8.002], [-4.012, 4.256, 8.02], [-2.01, 2.846, 7.99], [-10.002, 2.832, 8.004], [-6.014, 2.832, 8.008], [-12.0, 5.682, 9.991], [-4.027, 5.696, 10.025], [-2.013, 1.436, 9.989], [-9.996, 1.403, 9.992], [-8.02, 5.608, 10.048], [-6.035, 1.415, 10.011], [-2.033, 2.974, 11.895], [-11.972, 4.232, 11.967], [-6.084, 2.934, 11.908], [-9.934, 2.85, 11.942], [-4.063, 4.292, 12.045], [-8.033, 4.318, 12.11], [-2.026, 1.401, 13.749], [-0.047, 5.64, 13.934], [-5.919, 1.572, 14.064], [-10.042, 1.415, 14.05], [-4.004, 5.638, 14.149], [-10.827, 3.052, 15.875], [-6.225, 5.165, 15.79], [-9.151, 4.819, 15.955], [-5.275, 3.059, 16.023], [-0.074, 5.031, 16.141], [-3.367, 4.616, 16.209], [-2.049, 0.998, 16.294], [-7.444, 3.976, 17.4], [-0.049, 1.779, 17.46], [-10.252, 0.157, 17.763], [-9.269, 2.448, 17.797], [-3.535, 2.28, 17.773], [-1.53, 3.71, 17.56], [-4.682, 0.117, 17.778], [-6.468, 1.79, 17.716], [-11.308, 3.055, 19.363], [-5.429, 3.052, 19.452], [-2.438, 1.098, 19.58], [-8.362, 1.137, 19.576], [-9.52, 4.61, 19.718], [-3.539, 4.53, 19.628], [-0.564, 5.168, 19.221], [-6.58, 5.166, 19.272], [-10.547, 0.199, 21.423], [-4.45, 0.136, 21.447], [-1.511, 3.927, 21.09], [-7.497, 3.889, 21.151], [-0.412, 1.732, 20.982], [-6.327, 1.701, 21.12], [-3.341, 2.352, 21.519], [-9.396, 2.361, 21.434], [-11.471, 2.978, 22.873], [-5.345, 3.032, 22.93], [-2.411, 1.109, 23.309], [-8.405, 1.059, 23.168], [-9.59, 4.531, 23.241], [-3.472, 4.559, 23.336], [-0.554, 5.198, 22.847], [-6.521, 5.182, 22.872], [-10.51, 0.232, 24.889], [-4.523, 0.2, 25.006], [-1.488, 3.964, 24.812], [-7.498, 3.953, 24.743], [-0.376, 1.731, 24.696], [-6.332, 1.763, 24.634], [-3.348, 2.367, 25.203], [-9.303, 2.328, 25.046]]}}], "notes_on_the_results": {"notes": ["the search could add or remove atoms at the chemical potentials given, as if from a reservoir, and the interface energy includes what that gained; had the two crystals been their only source, with pure elements left over, the same cells would give 1.31 J/m², or less if those elements reacted in turn"]}, "run_times": ["structure search with the learned potential PET-MAD, 4 runs (85 to 200 atoms): 425 to 945 s each on 16 vCPUs (AMD EPYC).", "r²SCAN relaxation in our DFT code, 4 runs (85 to 200 atoms): 43 to 543 s each on 16 vCPUs (AMD EPYC, Intel Xeon).", "r²SCAN single point in our DFT code (85 atoms): 256 s on 16 vCPUs (AMD EPYC).", "r²SCAN single point in our DFT code, 3 runs (145 to 200 atoms): 205 to 254 s each on 16 vCPUs (AMD EPYC)."]}